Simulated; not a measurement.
{"formula": "Mg2Pt3Ge", "space_group": "P6_3/mmc", "property": "Bader charges", "method": {"name": "r²SCAN, with Bader's analysis of the density", "program": "our DFT code", "known_error": "In our tests on over 100 crystals, our DFT code's and VASP's mean charges of an element differed by 0.01 e in the median, and by about 0.3 e at most, in perchlorates, where our DFT code's match a calculation with all the electrons."}, "notes": ["A Bader charge is not an oxidation state: in a salt it's usually smaller, and in an alloy it also counts how the atoms share the space.", "Our own script averages the atoms' charges, and gives any maximum of the density on a bond between two like atoms of a non-metal or metalloid to those atoms.", "Electrons between the atoms, as in an electride, count as an atom's unless the density has a maximum there.", "The values leave out spin–orbit coupling."], "structure": {"cell": {"a": 5.422, "c": 7.79}, "sites": [["Mg", "4f", "1/3", "2/3", 0.0643], ["Pt", "6h", 0.8287, 0.6574, 0.25], ["Ge", "2a", 0, 0, 0]], "relaxed_in": "r²SCAN", "starting_structure": "a calculated one from the Alexandria database"}, "values": {"mean_charges_e": {"Mg": 1.63, "Pt": -1.24, "Ge": 0.44}, "mean_basin_volumes_Å3": {"Mg": 6.1, "Pt": 24.2, "Ge": 14.3}}, "ground_state": {"method": "r²SCAN", "program": "our DFT code", "energy_above_hull_meV_per_atom": 36, "magnetic_order": "none"}, "run_times": {"this_property": ["Our DFT code, r²SCAN single point with Bader charges (12 atoms, 567 k-points): 25 s on 4 vCPUs (AMD EPYC)."]}}